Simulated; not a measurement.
{"formula": "PbMgF4", "space_group": "Cmc2_1", "property": "electric field gradients and quadrupole couplings", "method": {"name": "r²SCAN", "program": "dft", "known_error": "In our tests on 74 crystals, 83 quadrupole couplings of various elements lay typically 10% from the measured ones, and within 25% four times in five, though small ones can be far off."}, "notes": ["The gradients are for atoms at rest. Vzz is the tensor's principal value of largest size. A coupling is the size of eQVzz/h, for the isotope's tabulated quadrupole moment Q (Stone, IAEA, INDC(NDS)-0833, 2021). A site's number counts its element's sites in the structure's order.", "Spin–orbit coupling is left out, which can move the gradients at and beside Pb. In our tests it moved some heavy elements' by next to nothing, and Bi's in Bi₂Se₃ by over half.", "We haven't compared a gradient at Pb with measurement, so the known error doesn't cover it.", "The remaining notes are on the crystal's structure and ground state.", "Without spin–orbit coupling, the gap in r²SCAN of a halide of Tl or Pb is typically about 10% too narrow.", "With spin–orbit coupling a gap in r²SCAN is usually too narrow, so it needn't be nearer the real one than the gap without."], "caution": "Some of these results are doubtful; see the notes after them.", "structure": {"cell": {"a": 4.011, "b": 14.451, "c": 5.6}, "sites": [["Pb", "4a", 0, 0.1583, 0], ["Mg", "4a", 0, 0.4146, 0.0378], ["F", "4a", 0, 0.0907, 0.5432], ["F", "4a", 0, 0.2981, 0.2381], ["F", "4a", 0, 0.3296, 0.7625], ["F", "4a", 0, 0.4711, 0.3589]], "relaxed_in": "r²SCAN", "starting_structure": "a calculated one, made by putting other elements into a structure from the Materials Project or the Crystallography Open Database and relaxing it with the learned potential PET-OMat"}, "values": {"sites": {"Pb": {"Vzz_1e21_V_per_m2": 14.8, "asymmetry": 0.08}, "Mg": {"Vzz_1e21_V_per_m2": 0.31, "asymmetry": 0.22, "Vzz_axis": "along a (towards a neighbouring F)", "isotope": "25Mg", "quadrupole_coupling_size_MHz": 1.51, "highest_NQR_line_MHz": 0.449}, "F1": {"Vzz_1e21_V_per_m2": 3.73, "asymmetry": 0.82}, "F2": {"Vzz_1e21_V_per_m2": 1.86, "asymmetry": 0.07}, "F3": {"Vzz_1e21_V_per_m2": 0.92, "asymmetry": 0.6}, "F4": {"Vzz_1e21_V_per_m2": 2.95, "asymmetry": 0.32}}}, "ground_state": {"method": "r²SCAN", "program": "dft", "energy_above_hull_meV_per_atom": 11, "magnetic_order": "none"}, "notes_on_the_results": {"notes": ["Where the asymmetry is near 1, Vzz's sign and axis say little."]}, "run_times": {"this_property": ["r²SCAN single point with electric field gradients (12 atoms, 216 k-points): 36 s on 4 vCPUs (Intel Xeon)."]}}